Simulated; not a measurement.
{"formula": "RbCdP", "space_group": "P6_3/mmc", "property": "spin–orbit splittings at the band edges", "method": {"name": "r²SCAN with spin–orbit coupling", "program": "dft", "known_error": "In our tests on 11 semiconductors with no atom heavier than tellurium, r²SCAN's split-off energies were typically 5% under the measured ones (in Carrier and Wei, arXiv:cond-mat/0403409), while its gaps are usually too narrow, and its spin splittings have had only one test against measurement (Sakano et al., arXiv:1205.3005)."}, "notes": ["The bands, and so the gap, were made self-consistent with spin–orbit coupling, with no atom moved.", "The crystal has an inversion, which with time reversal keeps every level twofold, so no band's spins are split."], "caution": "The crystal's structure or ground state is in some doubt; see the notes after the results.", "structure": {"cell": {"a": 4.4, "c": 10.516}, "sites": [["Rb", "2a", 0, 0, 0], ["Cd", "2c", "1/3", "2/3", 0.25], ["P", "2d", "1/3", "2/3", 0.75]], "relaxed_in": "r²SCAN+rVV10", "starting_structure": "a calculated one, made by putting other elements into a structure from the Materials Project or the Crystallography Open Database and relaxing it with the learned potential PET-OMat"}, "values": {"r²SCAN_gap_without_the_coupling_eV": 0.7, "r²SCAN_gap_with_the_coupling_eV": 0.68, "valence_top_at": "Γ", "conduction_bottom_at": "Γ", "valence_spin_splitting_meV": 0, "valence_spin_splitting_coefficient_α_eV_Å": 0, "conduction_spin_splitting_meV": 0, "conduction_spin_splitting_coefficient_α_eV_Å": 0}, "ground_state": {"method": "r²SCAN+rVV10", "program": "dft", "energy_above_hull_meV_per_atom": 13, "magnetic_order": "none"}, "notes_on_the_results": {"notes": ["Without the coupling, neither edge is a threefold level that lies clear of the other bands, so no split-off energy is given.", "The remaining notes are on the crystal's structure and ground state.", "The crystal lies 13 meV per atom above another structure of this formula, one from Alexandria in space group P4/nmm.", "At its size, the gap in r²SCAN+rVV10 is typically 20 to 40% too narrow, by our tests, and can be under half the real one."]}, "run_times": {"this_property": ["r²SCAN single point, 2 runs (6 atoms): 5 s (75 k-points) and 6 s (324 k-points) on 4 vCPUs (AMD EPYC).", "r²SCAN single point with band energies, 2 runs (6 atoms, 147 k-points): 6 s (bands at 3 k-points) and 9 s (bands at 71 k-points) on 4 vCPUs (AMD EPYC).", "r²SCAN+SOC single point with band energies (6 atoms, 108 k-points, with a search for the band edges over many further k-points): 6 s on 16 vCPUs (AMD EPYC).", "Together these used 3.3 vCPU-minutes."]}}